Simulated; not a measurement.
{"formula": "Ag5Zn", "space_group": "R-3c", "property": "electric field gradients and quadrupole couplings", "method": {"name": "r²SCAN", "program": "dft", "known_error": "In our tests on 74 crystals, 83 quadrupole couplings of various elements lay typically 10% from the measured ones, and within 25% four times in five, though small ones can be far off."}, "caution": "Some of these results are doubtful; see the notes after them.", "structure": {"cell": {"a": 4.974, "c": 28.136}, "sites": [["Ag", "12c", 0, 0, 0.1672], ["Ag", "18e", 0.3373, 0, 0.25], ["Zn", "6b", 0, 0, 0]], "relaxed_in": "r²SCAN", "starting_structure": "a calculated one from the Open Quantum Materials Database"}, "values": {"sites": null}, "ground_state": {"method": "r²SCAN", "program": "dft", "energy_above_hull_meV_per_atom": 13, "magnetic_order": "none"}, "notes_on_the_results": {"notes": ["The gradients are for atoms at rest. Vzz is the tensor's principal value of largest size, in 10²¹ V/m², and η its asymmetry. C_Q is the size of eQVzz/h, for ⁶⁷Zn, which has spin 5/2 and Q = +122 mb (Stone, IAEA, INDC(NDS)-0833, 2021). A site's number counts its element's sites in the structure's order. None is given as a value, since a gradient at Zn didn't settle.", "The gradient at Zn didn't settle, since its Vzz of about +0.50 changes by 0.14 on a coarser mesh of k-points.", "Vzz at other sites: Ag1 −0.66, Ag2 +1.57. Vzz at Ag1 is unsure, since it changes much with the k-points.", "At another element's site that isn't called unsure, a coarser mesh of k-points may change the gradient by up to a quarter, or by 0.04 × 10²¹ V/m² where it is small."]}, "run_times": {"this_property": ["r²SCAN single point with electric field gradients (12 atoms, 1,323 k-points): 24 s on 16 vCPUs (Intel Xeon).", "r²SCAN single point with electric field gradients (12 atoms, 500 k-points): 25 s on 4 vCPUs (Intel Xeon).", "Together these used 8.1 vCPU-minutes."]}}